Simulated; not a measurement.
{"formula": "MgCrPuO6", "space_group": "P-31c", "property": "orbital make-up of the electronic states", "method": {"name": "r²SCAN+U (U = 1 eV on Cr and 1 eV on Pu), with Löwdin's projections of the states", "program": "dft", "known_error": "We haven't tested it with a U on an f shell, and without a U another choice of orbitals often changes a share by 10 to 60% of itself, and typically moves a centre by 0.1 eV, or by 0.3 for an early metal's d and 0.7 for a metal's p."}, "notes": ["The DFT code projects the states on free atoms' orbitals, made orthogonal by Löwdin's method, and our own script averages over energy, so counts and shares are approximate.", "A shell's centre is the mean energy of the middle 80% of its filled states, over all its element's atoms, and its marks are the means around their 10% and 90% points. Its count includes its share of the bonds, so a formally empty shell has one too.", "What a shell has below the lowest energy that is counted, as in the 2s bands of N, O and F, is left out, so its count can be short.", "Energies are from the valence-band top, and states are counted down to −12 eV. A shell may have gaps between its marks, so its centre is a mean and needn't be a level. Weight in a distant band can pull a mark far out, and the centre too.", "The U lowers the filled states of the shell that it acts on and raises the empty ones, so these figures depend on its size.", "In reality the 5f states of Pu are much changed by spin–orbit coupling and by correlation, which are left out, so their figures are only a rough guide.", "The shares of the highest filled and the lowest empty state are means over any states that are degenerate with them. Those within 0.3 eV can differ, since a flatter band nearby can outweigh that state.", "The rest of the states lies in shells that aren't named, such as most elements' outer s, or in no orbital, as between the atoms. Most metals' empty p shells aren't projected on, so their neighbours' counts and shares take in part of that weight.", "The d shell of Pu is wide enough to take in part of the neighbours' states, so its weight in the filled states can be too high.", "The remaining notes are on the crystal's structure and ground state.", "In our tests on oxides, the gap in r²SCAN with a U missed measured ones by 0.5 eV on average, and was about as often too wide as too narrow.", "r²SCAN+U can choose the wrong magnetic order, or give one to a crystal that really has none."], "caution": "The crystal's structure or ground state is in some doubt; see the notes after the results.", "structure": {"cell": {"a": 5.033, "c": 9.017}, "sites": [["Mg", "2c", "1/3", "2/3", 0.25], ["Cr", "2d", "2/3", "1/3", 0.25], ["Pu", "2b", 0, 0, 0], ["O", "12i", 0.0178, 0.3432, 0.63]], "relaxed_in": "r²SCAN+U (U = 1 eV on Cr and 1 eV on Pu)", "starting_structure": "a calculated one from the Alexandria database"}, "values": {"filled_shells": {"Cr 3d": {"electrons_per_atom": 4.0, "centre_eV": -2.97, "lower_mark_eV": -5.4, "upper_mark_eV": -0.5}, "Pu 6d": {"electrons_per_atom": 1.5, "centre_eV": -4.44, "lower_mark_eV": -5.7, "upper_mark_eV": -2.1}, "Pu 5f": {"electrons_per_atom": 4.7, "centre_eV": -2.76, "lower_mark_eV": -4.5, "upper_mark_eV": -1.2}, "O 2p": {"electrons_per_atom": 4.7, "centre_eV": -3.33, "lower_mark_eV": -5.3, "upper_mark_eV": -1.4}}, "shares_within_0.3_eV_of_the_valence_band_top_percent": {"O 2p": 46, "Cr 3d": 40, "Pu 5f": 10, "Pu 6d": 1, "the rest": 3}, "shares_within_0.3_eV_of_the_conduction_band_bottom_percent": {"Pu 5f": 65, "O 2p": 26, "Cr 3d": 5, "the rest": 4}, "shares_of_the_highest_filled_state_percent": {"O 2p": 50, "Cr 3d": 46, "Pu 6d": 2, "the rest": 2}, "shares_of_the_lowest_empty_state_percent": {"Pu 5f": 74, "O 2p": 22, "Cr 3d": 1, "the rest": 4}, "other_spins_edge_below_the_valence_band_top_eV": 0.99, "other_spins_edge_above_the_conduction_band_bottom_eV": 1.08, "top_and_bottom_have_opposite_spins": false}, "ground_state": {"method": "r²SCAN+U", "program": "dft", "energy_above_hull_meV_per_atom": 254, "magnetic_order": "ferromagnetic"}, "notes_on_the_results": {"notes": ["The remaining notes are on the crystal's structure and ground state.", "The ground state's moments on plutonium are the spins alone, without the orbital moments that spin–orbit coupling brings. The real moments on plutonium, and their order, may be quite different, or they may vanish.", "The electrons with a U may settle in several states, and this is the lowest that a search found in this cell."]}, "run_times": {"this_property": ["r²SCAN+U single point with density of states (18 atoms, 196 k-points, 1,014-point k-mesh for the density of states, spin-polarised): 63 s on 16 vCPUs (Intel Xeon)."]}}